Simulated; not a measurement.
{"material": "amorphous AlYO₃ on 4H-SiC", "family": "amorphous insulators on GaN and silicon carbide", "design": {"channel": "4H-SiC", "host": "Y", "guest": "Al", "share": 0.5, "nitrogen": 0}, "what": "one periodic stack of amorphous AlYO₃ and 4H-SiC(0001), with two interfaces", "formula": "Al20Y20C120H24O72Si120", "method": "Quenched from the melt with the learned potential PET-MAD, and partly relaxed in r²SCAN with the channel's inner planes held. The barriers use this stack's line-up, HSE06 edges for the channel, and dielectric-dependent PBE0 edges for the vibrating glass. The channel is two mirrored halves, whose backs are capped with hydrogen and face each other across a gap.", "check_against_measurements": {"summary": "Barriers for holes were compared with 18 photoemission values from three groups, mostly of simple oxides on GaN. A change of insulator within one group's values was 0.63 eV off, against 1.03 eV for predicting no change, but among the metal oxides alone it was hardly better than predicting no change. Barriers for electrons failed the same check (1.6 eV off, no better than no change), and oxynitrides, the interface's own dipole and the other properties are unchecked.", "properties": {"barrier for holes": {"bar": "missed, with an error in a change of 0.63 eV, where 0.5 was allowed and predicting no change gives 1.03", "least_change_taken_as_resolved": "0.65 eV"}}, "failed": {"barrier for electrons": "an error in a change of 1.63 eV, against a bar of 0.50 and 1.60 for predicting no change"}}, "known_limit": "Against 12 measured cases on GaN and SiC, ten of this method's conduction edges were within about 0.8 eV, as often high as low. MgO's was about 3 eV too low, and that of an oxide of Al and Ti 1.5 eV too high. So a change in the barrier for electrons between insulators was no better than predicting none.", "caveats": ["By our own rule, a cell is partly crystallised if its cations' strongest Bragg peak is over half a perfect crystal's. Glassy ones have 0.15 to 0.4 of it, and some lie between.", "The hybrid's gaps of these glasses can miss those of real films by about 2 eV either way. Silica's is 9.9 eV against a measured 8.9 (Afanas'ev and Stesmans, 2000), and MgO's barriers on GaN are 2.3 eV for holes and 0.1 for electrons, against a measured 1.2 and 2.8 (Supardan and colleagues, 2019)."], "against_photoemission": "This very pair wasn't compared. In the check's Al₂O₃ on 4H-SiC, the insulator's conduction edge over the channel's valence edge is 0.82 eV below one group's measured value, and the barrier for holes is 0.71 eV above one group's measured value. In the check's Al₂Hf₂O₇ on 4H-SiC, the insulator's conduction edge over the channel's valence edge is 0.24 eV below one group's measured value, and the barrier for holes is 1.01 eV above one group's measured value. This design may miss by another amount.", "quench_ps": 13.8, "partly_crystallised": false, "strongest_bragg_peak_of_the_cations": 0.231, "barriers_ev": {"electrons": 0.776, "holes": 2.505}, "r2scan_gap_at_one_k_point_ev": 2.718, "largest_force_left_ev_angstrom": 0.088, "structure_from_learned_potential": {"lattice_angstrom": [[9.228, 5.328, 0.0], [-9.228, 5.328, 0.0], [0.0, 0.0, 44.38]], "sites_fractional": [["Si", 0.0, 0.5052, 0.6173], ["Si", 0.1689, 0.8372, 0.6164], ["Si", 1.0, 0.0011, 0.6181], ["Si", 0.1718, 0.341, 0.6185], ["Si", 0.3338, 0.6695, 0.6164], ["Si", 0.3364, 0.1688, 0.6172], ["Si", 0.5021, 0.4956, 0.6182], ["Si", 0.6631, 0.8368, 0.6179], ["Si", 0.4997, 0.9999, 0.6173], ["Si", 0.6708, 0.332, 0.6159], ["Si", 0.8355, 0.6693, 0.6162], ["Si", 0.8356, 0.1683, 0.618], ["C", 0.1671, 0.6687, 0.6029], ["C", 0.3348, 0.003, 0.6029], ["C", 0.1691, 0.1711, 0.6043], ["C", 0.3384, 0.5036, 0.6038], ["C", 0.4988, 0.8348, 0.6026], ["C", 0.5025, 0.3329, 0.6029], ["C", 0.666, 0.6681, 0.6044], ["C", 0.8328, 0.0001, 0.6037], ["C", 0.6674, 0.1648, 0.6029], ["C", 0.8341, 0.5015, 0.6024], ["C", 0.0017, 0.8354, 0.603], ["C", 0.0031, 0.338, 0.6043], ["Si", 0.1665, 0.6668, 0.5605], ["Si", 0.3337, 0.0007, 0.5605], ["Si", 0.167, 0.1676, 0.5613], ["Si", 0.3343, 0.5005, 0.5609], ["Si", 0.5, 0.8338, 0.5604], ["Si", 0.5001, 0.3331, 0.5605], ["Si", 0.6662, 0.667, 0.5611], ["Si", 0.833, 0.9998, 0.5611], ["Si", 0.6666, 0.1658, 0.5607], ["Si", 0.8336, 0.5002, 0.5603], ["Si", 0.0002, 0.8339, 0.5606], ["Si", 0.0006, 0.3341, 0.5613], ["C", 0.1667, 0.5, 0.5467], ["C", 0.3333, 0.8333, 0.5467], ["C", 0.1667, 1.0, 0.5467], ["C", 0.3333, 0.3333, 0.5467], ["C", 0.5, 0.6667, 0.5467], ["C", 0.5, 0.1667, 0.5467], ["C", 0.6667, 0.5, 0.5467], ["C", 0.8333, 0.8333, 0.5467], ["C", 0.6667, 1.0, 0.5467], ["C", 0.8333, 0.3333, 0.5467], ["C", 0.0, 0.6667, 0.5467], ["C", 0.0, 0.1667, 0.5467], ["Si", 0.1667, 0.5, 0.504], ["Si", 0.3333, 0.8333, 0.504], ["Si", 0.1667, 1.0, 0.504], ["Si", 0.3333, 0.3333, 0.504], ["Si", 0.5, 0.6667, 0.504], ["Si", 0.5, 0.1667, 0.504], ["Si", 0.6667, 0.5, 0.504], ["Si", 0.8333, 0.8333, 0.504], ["Si", 0.6667, 1.0, 0.504], ["Si", 0.8333, 0.3333, 0.504], ["Si", 0.0, 0.6667, 0.504], ["Si", 0.0, 0.1667, 0.504], ["C", 0.1667, 0.6667, 0.4898], ["C", 0.3333, 0.0, 0.4898], ["C", 0.1667, 0.1667, 0.4898], ["C", 0.3333, 0.5, 0.4898], ["C", 0.5, 0.8333, 0.4898], ["C", 0.5, 0.3333, 0.4898], ["C", 0.6667, 0.6667, 0.4898], ["C", 0.8333, 0.0, 0.4898], ["C", 0.6667, 0.1667, 0.4898], ["C", 0.8333, 0.5, 0.4898], ["C", 0.0, 0.8333, 0.4898], ["C", 0.0, 0.3333, 0.4898], ["Si", 0.1667, 0.6667, 0.4473], ["Si", 0.3333, 0.0, 0.4473], ["Si", 0.1667, 0.1667, 0.4473], ["Si", 0.3333, 0.5, 0.4473], ["Si", 0.5, 0.8333, 0.4473], ["Si", 0.5, 0.3333, 0.4473], ["Si", 0.6667, 0.6667, 0.4473], ["Si", 0.8333, 0.0, 0.4473], ["Si", 0.6667, 0.1667, 0.4473], ["Si", 0.8333, 0.5, 0.4473], ["Si", 0.0, 0.8333, 0.4473], ["Si", 0.0, 0.3333, 0.4473], ["C", 1.0, 0.5, 0.4332], ["C", 0.1667, 0.8333, 0.4332], ["C", 0.0, 0.0, 0.4332], ["C", 0.1667, 0.3333, 0.4332], ["C", 0.3333, 0.6667, 0.4332], ["C", 0.3333, 0.1667, 0.4332], ["C", 0.5, 0.5, 0.4332], ["C", 0.6667, 0.8333, 0.4332], ["C", 0.5, 1.0, 0.4332], ["C", 0.6667, 0.3333, 0.4332], ["C", 0.8333, 0.6667, 0.4332], ["C", 0.8333, 0.1667, 0.4332], ["Si", 1.0, 0.5, 0.3906], ["Si", 0.1667, 0.8333, 0.3906], ["Si", 0.0, 0.0, 0.3906], ["Si", 0.1667, 0.3333, 0.3906], ["Si", 0.3333, 0.6667, 0.3906], ["Si", 0.3333, 0.1667, 0.3906], ["Si", 0.5, 0.5, 0.3906], ["Si", 0.6667, 0.8333, 0.3906], ["Si", 0.5, 1.0, 0.3906], ["Si", 0.6667, 0.3333, 0.3906], ["Si", 0.8333, 0.6667, 0.3906], ["Si", 0.8333, 0.1667, 0.3906], ["C", 0.1667, 0.6667, 0.3763], ["C", 0.3333, 0.0, 0.3763], ["C", 0.1667, 0.1667, 0.3763], ["C", 0.3333, 0.5, 0.3763], ["C", 0.5, 0.8333, 0.3763], ["C", 0.5, 0.3333, 0.3763], ["C", 0.6667, 0.6667, 0.3763], ["C", 0.8333, 0.0, 0.3763], ["C", 0.6667, 0.1667, 0.3763], ["C", 0.8333, 0.5, 0.3763], ["C", 0.0, 0.8333, 0.3763], ["C", 0.0, 0.3333, 0.3763], ["H", 0.1667, 0.6667, 0.3522], ["H", 0.3333, 0.0, 0.3522], ["H", 0.1667, 0.1667, 0.3522], ["H", 0.3333, 0.5, 0.3522], ["H", 0.5, 0.8333, 0.3522], ["H", 0.5, 0.3333, 0.3522], ["H", 0.6667, 0.6667, 0.3522], ["H", 0.8333, 0.0, 0.3522], ["H", 0.6667, 0.1667, 0.3522], ["H", 0.8333, 0.5, 0.3522], ["H", 0.0, 0.8333, 0.3522], ["H", 0.0, 0.3333, 0.3522], ["Si", 0.9965, 0.5084, 0.0011], ["Si", 0.1599, 0.8313, 0.9982], ["Si", 0.0006, 0.0011, 0.0], ["Si", 0.1714, 0.3362, 0.9984], ["Si", 0.3331, 0.6688, 0.9995], ["Si", 0.3349, 0.1694, 0.9986], ["Si", 0.5012, 0.5055, 0.0006], ["Si", 0.6676, 0.8348, 0.0005], ["Si", 0.5056, 0.9999, 0.999], ["Si", 0.6642, 0.3265, 0.9985], ["Si", 0.8264, 0.6623, 0.0019], ["Si", 0.8397, 0.1702, 0.0004], ["C", 0.1669, 0.6704, 0.0139], ["C", 0.3337, 0.999, 0.0111], ["C", 0.1689, 0.1689, 0.0136], ["C", 0.333, 0.502, 0.0139], ["C", 0.5002, 0.8342, 0.0141], ["C", 0.5008, 0.3349, 0.0131], ["C", 0.6658, 0.669, 0.0154], ["C", 0.8346, 0.0018, 0.0143], ["C", 0.6685, 0.1644, 0.0142], ["C", 0.827, 0.4959, 0.0149], ["C", 0.9974, 0.8315, 0.0141], ["C", 0.0045, 0.34, 0.0129], ["Si", 0.1669, 0.6677, 0.0566], ["Si", 0.3333, 0.9995, 0.0557], ["Si", 0.1675, 0.1676, 0.0563], ["Si", 0.3329, 0.5001, 0.0565], ["Si", 0.5001, 0.8338, 0.0567], ["Si", 0.5002, 0.3335, 0.0562], ["Si", 0.6664, 0.6671, 0.0573], ["Si", 0.8334, 0.0002, 0.0567], ["Si", 0.6668, 0.1659, 0.0567], ["Si", 0.8317, 0.4986, 0.0571], ["Si", 0.9999, 0.8331, 0.0567], ["Si", 0.0012, 0.3347, 0.0563], ["C", 0.1667, 0.5, 0.0708], ["C", 0.3333, 0.8333, 0.0708], ["C", 0.1667, 1.0, 0.0708], ["C", 0.3333, 0.3333, 0.0708], ["C", 0.5, 0.6667, 0.0708], ["C", 0.5, 0.1667, 0.0708], ["C", 0.6667, 0.5, 0.0708], ["C", 0.8333, 0.8333, 0.0708], ["C", 0.6667, 1.0, 0.0708], ["C", 0.8333, 0.3333, 0.0708], ["C", 0.0, 0.6667, 0.0708], ["C", 0.0, 0.1667, 0.0708], ["Si", 0.1667, 0.5, 0.1135], ["Si", 0.3333, 0.8333, 0.1135], ["Si", 0.1667, 1.0, 0.1135], ["Si", 0.3333, 0.3333, 0.1135], ["Si", 0.5, 0.6667, 0.1135], ["Si", 0.5, 0.1667, 0.1135], ["Si", 0.6667, 0.5, 0.1135], ["Si", 0.8333, 0.8333, 0.1135], ["Si", 0.6667, 1.0, 0.1135], ["Si", 0.8333, 0.3333, 0.1135], ["Si", 0.0, 0.6667, 0.1135], ["Si", 0.0, 0.1667, 0.1135], ["C", 0.1667, 0.6667, 0.1277], ["C", 0.3333, 0.0, 0.1277], ["C", 0.1667, 0.1667, 0.1277], ["C", 0.3333, 0.5, 0.1277], ["C", 0.5, 0.8333, 0.1277], ["C", 0.5, 0.3333, 0.1277], ["C", 0.6667, 0.6667, 0.1277], ["C", 0.8333, 0.0, 0.1277], ["C", 0.6667, 0.1667, 0.1277], ["C", 0.8333, 0.5, 0.1277], ["C", 0.0, 0.8333, 0.1277], ["C", 0.0, 0.3333, 0.1277], ["Si", 0.1667, 0.6667, 0.1702], ["Si", 0.3333, 0.0, 0.1702], ["Si", 0.1667, 0.1667, 0.1702], ["Si", 0.3333, 0.5, 0.1702], ["Si", 0.5, 0.8333, 0.1702], ["Si", 0.5, 0.3333, 0.1702], ["Si", 0.6667, 0.6667, 0.1702], ["Si", 0.8333, 0.0, 0.1702], ["Si", 0.6667, 0.1667, 0.1702], ["Si", 0.8333, 0.5, 0.1702], ["Si", 0.0, 0.8333, 0.1702], ["Si", 0.0, 0.3333, 0.1702], ["C", 1.0, 0.5, 0.1843], ["C", 0.1667, 0.8333, 0.1843], ["C", 0.0, 0.0, 0.1843], ["C", 0.1667, 0.3333, 0.1843], ["C", 0.3333, 0.6667, 0.1843], ["C", 0.3333, 0.1667, 0.1843], ["C", 0.5, 0.5, 0.1843], ["C", 0.6667, 0.8333, 0.1843], ["C", 0.5, 1.0, 0.1843], ["C", 0.6667, 0.3333, 0.1843], ["C", 0.8333, 0.6667, 0.1843], ["C", 0.8333, 0.1667, 0.1843], ["Si", 1.0, 0.5, 0.2269], ["Si", 0.1667, 0.8333, 0.2269], ["Si", 0.0, 0.0, 0.2269], ["Si", 0.1667, 0.3333, 0.2269], ["Si", 0.3333, 0.6667, 0.2269], ["Si", 0.3333, 0.1667, 0.2269], ["Si", 0.5, 0.5, 0.2269], ["Si", 0.6667, 0.8333, 0.2269], ["Si", 0.5, 1.0, 0.2269], ["Si", 0.6667, 0.3333, 0.2269], ["Si", 0.8333, 0.6667, 0.2269], ["Si", 0.8333, 0.1667, 0.2269], ["C", 0.1667, 0.6667, 0.2411], ["C", 0.3333, 0.0, 0.2411], ["C", 0.1667, 0.1667, 0.2411], ["C", 0.3333, 0.5, 0.2411], ["C", 0.5, 0.8333, 0.2411], ["C", 0.5, 0.3333, 0.2411], ["C", 0.6667, 0.6667, 0.2411], ["C", 0.8333, 0.0, 0.2411], ["C", 0.6667, 0.1667, 0.2411], ["C", 0.8333, 0.5, 0.2411], ["C", 0.0, 0.8333, 0.2411], ["C", 0.0, 0.3333, 0.2411], ["H", 0.1667, 0.6667, 0.2653], ["H", 0.3333, 0.0, 0.2653], ["H", 0.1667, 0.1667, 0.2653], ["H", 0.3333, 0.5, 0.2653], ["H", 0.5, 0.8333, 0.2653], ["H", 0.5, 0.3333, 0.2653], ["H", 0.6667, 0.6667, 0.2653], ["H", 0.8333, 0.0, 0.2653], ["H", 0.6667, 0.1667, 0.2653], ["H", 0.8333, 0.5, 0.2653], ["H", 0.0, 0.8333, 0.2653], ["H", 0.0, 0.3333, 0.2653], ["O", 0.8978, 0.7307, 0.8175], ["O", 0.0087, 0.6235, 0.9061], ["O", 0.693, 0.4759, 0.6973], ["Y", 0.283, 0.1062, 0.8612], ["O", 0.8721, 0.4219, 0.8014], ["O", 0.3265, 0.3545, 0.873], ["O", 0.6574, 0.2925, 0.9626], ["Al", 0.4862, 0.8381, 0.68], ["O", 0.1955, 0.008, 0.7062], ["O", 0.457, 0.1788, 0.8981], ["O", 0.7178, 0.0456, 0.9107], ["O", 0.3682, 0.7756, 0.7597], ["Y", 0.002, 0.8482, 0.7323], ["O", 0.8594, 0.7662, 0.918], ["O", 0.1368, 0.8241, 0.9602], ["O", 0.0047, 0.0029, 0.654], ["O", 0.8346, 0.6659, 0.6532], ["O", 0.6831, 0.4622, 0.777], ["O", 0.5036, 0.4718, 0.6555], ["Y", 0.8865, 0.7278, 0.8704], ["O", 0.0013, 0.0043, 0.9642], ["Y", 0.6599, 0.3636, 0.8879], ["Al", 0.6683, 0.6514, 0.9383], ["O", 0.3223, 0.8445, 0.6979], ["O", 0.9009, 0.1696, 0.8046], ["Y", 0.2166, 0.6856, 0.8755], ["Al", 0.8586, 0.5865, 0.7932], ["O", 0.0826, 0.4021, 0.845], ["O", 0.823, 0.9026, 0.8625], ["Al", 0.9154, 0.3139, 0.8271], ["Al", 0.5408, 0.3234, 0.6773], ["O", 0.8361, 0.3137, 0.7417], ["Y", 0.8733, 0.9497, 0.8138], ["O", 0.6031, 0.4813, 0.9176], ["Al", 0.3019, 0.5134, 0.6835], ["O", 0.8099, 0.3118, 0.9151], ["Y", 0.9782, 0.2243, 0.758], ["O", 0.446, 0.6661, 0.8558], ["Al", 0.9672, 0.6811, 0.941], ["O", 0.2235, 0.6823, 0.8234], ["O", 0.5986, 0.9596, 0.7123], ["Y", 0.4101, 0.6751, 0.8056], ["Al", 0.3256, 0.4216, 0.7463], ["O", 0.5249, 0.9986, 0.9597], ["Y", 0.6016, 0.8578, 0.8791], ["O", 0.0078, 0.2247, 0.8952], ["Y", 0.7596, 0.1771, 0.6969], ["O", 0.4447, 0.4964, 0.8166], ["O", 0.3531, 0.1695, 0.6551], ["Y", 0.1587, 0.8328, 0.8136], ["O", 0.6527, 0.8401, 0.7937], ["O", 0.9984, 0.534, 0.6544], ["O", 0.8378, 0.1744, 0.6539], ["Al", 0.4967, 0.4106, 0.7905], ["O", 0.1725, 0.5499, 0.7001], ["O", 0.3878, 0.9918, 0.8341], ["O", 0.4949, 0.1622, 0.7001], ["Y", 0.5977, 0.7892, 0.746], ["Al", 0.3259, 0.0059, 0.678], ["Al", 0.4815, 0.5147, 0.8551], ["O", 0.8111, 0.6472, 0.9649], ["O", 0.99, 0.5381, 0.9646], ["Al", 0.4907, 0.8002, 0.9409], ["O", 0.0101, 0.6696, 0.7028], ["O", 0.1817, 0.3438, 0.961], ["O", 0.8509, 0.1828, 0.9632], ["O", 0.0342, 0.0365, 0.7647], ["Al", 0.8328, 0.2003, 0.8891], ["O", 0.5083, 0.5239, 0.964], ["Y", 0.0465, 0.4161, 0.9352], ["O", 0.4854, 0.9841, 0.6545], ["Al", 0.4583, 0.1084, 0.8042], ["O", 0.3289, 0.2847, 0.7685], ["O", 0.193, 0.3625, 0.6554], ["O", 0.656, 0.8238, 0.9636], ["Y", 0.3751, 0.3502, 0.9301], ["Al", 0.1622, 0.3647, 0.8748], ["Y", 0.3177, 0.9963, 0.9299], ["O", 0.1678, 0.0578, 0.9054], ["O", 0.3412, 0.172, 0.9614], ["Al", 0.2037, 0.1146, 0.7839], ["O", 0.5672, 0.7188, 0.9156], ["Al", 0.1617, 0.6881, 0.6781], ["O", 0.1755, 0.434, 0.76], ["Y", 0.9511, 0.007, 0.9199], ["O", 0.1845, 0.8431, 0.6534], ["O", 0.6586, 0.5371, 0.8593], ["Y", 0.6681, 0.6711, 0.6839], ["Y", 0.1238, 0.1643, 0.687], ["O", 0.7834, 0.7894, 0.7235], ["O", 0.009, 0.6934, 0.768], ["O", 0.4685, 0.2659, 0.8165], ["Y", 0.4258, 0.9963, 0.7384], ["O", 0.6803, 0.3331, 0.6527], ["O", 0.3248, 0.6721, 0.654], ["Y", 0.1456, 0.6106, 0.7444], ["O", 0.9457, 0.1539, 0.7121], ["O", 0.211, 0.503, 0.9013], ["Al", 0.7351, 0.3233, 0.7718], ["O", 0.5876, 0.1469, 0.7757], ["O", 0.127, 0.8378, 0.8621], ["Al", 0.699, 0.1671, 0.9435], ["O", 0.4006, 0.8442, 0.9079], ["O", 0.2959, 0.0139, 0.7776], ["O", 0.4859, 0.5609, 0.7609], ["O", 0.3385, 0.6822, 0.9628], ["O", 0.779, 0.2423, 0.8555], ["O", 0.1357, 0.0581, 0.8206], ["Al", 0.8633, 0.5496, 0.678], ["O", 0.47, 0.673, 0.6989], ["O", 0.3056, 0.3783, 0.708], ["O", 0.636, 0.8301, 0.6547]]}, "structure_after_r2scan": {"lattice_angstrom": [[9.228, 5.328, 0.0], [-9.228, 5.328, 0.0], [0.0, 0.0, 44.38]], "sites_fractional": [["Si", 0.9983, 0.5026, 0.617], ["Si", 0.1666, 0.8341, 0.6166], ["Si", 0.9976, 0.9979, 0.6183], ["Si", 0.1694, 0.3379, 0.6185], ["Si", 0.3317, 0.6667, 0.6165], ["Si", 0.3349, 0.1662, 0.6175], ["Si", 0.4995, 0.493, 0.6185], ["Si", 0.6611, 0.8345, 0.6183], ["Si", 0.4976, 0.997, 0.6177], ["Si", 0.6702, 0.3312, 0.6162], ["Si", 0.8336, 0.667, 0.6164], ["Si", 0.8343, 0.1664, 0.6183], ["C", 0.1658, 0.6666, 0.6029], ["C", 0.3331, 0.0004, 0.6032], ["C", 0.1674, 0.1683, 0.6047], ["C", 0.3363, 0.5012, 0.604], ["C", 0.4971, 0.8326, 0.6028], ["C", 0.5014, 0.3308, 0.6033], ["C", 0.6644, 0.6663, 0.6048], ["C", 0.8311, 0.9981, 0.6039], ["C", 0.6657, 0.1633, 0.6035], ["C", 0.8326, 0.4998, 0.6024], ["C", 0.9999, 0.833, 0.6031], ["C", 0.0014, 0.3357, 0.6043], ["Si", 0.1663, 0.6664, 0.5605], ["Si", 0.3334, 0.0003, 0.5607], ["Si", 0.1667, 0.1671, 0.5614], ["Si", 0.3341, 0.5002, 0.561], ["Si", 0.4997, 0.8334, 0.5606], ["Si", 0.5, 0.3328, 0.5607], ["Si", 0.6659, 0.6667, 0.5613], ["Si", 0.8326, 0.9994, 0.5613], ["Si", 0.6662, 0.1655, 0.5609], ["Si", 0.8333, 0.4998, 0.5603], ["Si", 0.9999, 0.8333, 0.5607], ["Si", 0.0003, 0.3337, 0.5613], ["C", 0.1667, 0.5, 0.5467], ["C", 0.3333, 0.8333, 0.5467], ["C", 0.1667, 1.0, 0.5467], ["C", 0.3333, 0.3333, 0.5467], ["C", 0.5, 0.6667, 0.5467], ["C", 0.5, 0.1667, 0.5467], ["C", 0.6667, 0.5, 0.5467], ["C", 0.8333, 0.8333, 0.5467], ["C", 0.6667, 1.0, 0.5467], ["C", 0.8333, 0.3333, 0.5467], ["C", 0.0, 0.6667, 0.5467], ["C", 0.0, 0.1667, 0.5467], ["Si", 0.1667, 0.5, 0.504], ["Si", 0.3333, 0.8333, 0.504], ["Si", 0.1667, 1.0, 0.504], ["Si", 0.3333, 0.3333, 0.504], ["Si", 0.5, 0.6667, 0.504], ["Si", 0.5, 0.1667, 0.504], ["Si", 0.6667, 0.5, 0.504], ["Si", 0.8333, 0.8333, 0.504], ["Si", 0.6667, 1.0, 0.504], ["Si", 0.8333, 0.3333, 0.504], ["Si", 0.0, 0.6667, 0.504], ["Si", 0.0, 0.1667, 0.504], ["C", 0.1667, 0.6667, 0.4898], ["C", 0.3333, 0.0, 0.4898], ["C", 0.1667, 0.1667, 0.4898], ["C", 0.3333, 0.5, 0.4898], ["C", 0.5, 0.8333, 0.4898], ["C", 0.5, 0.3333, 0.4898], ["C", 0.6667, 0.6667, 0.4898], ["C", 0.8333, 0.0, 0.4898], ["C", 0.6667, 0.1667, 0.4898], ["C", 0.8333, 0.5, 0.4898], ["C", 0.0, 0.8333, 0.4898], ["C", 0.0, 0.3333, 0.4898], ["Si", 0.1667, 0.6667, 0.4473], ["Si", 0.3333, 0.0, 0.4473], ["Si", 0.1667, 0.1667, 0.4473], ["Si", 0.3333, 0.5, 0.4473], ["Si", 0.5, 0.8333, 0.4473], ["Si", 0.5, 0.3333, 0.4473], ["Si", 0.6667, 0.6667, 0.4473], ["Si", 0.8333, 0.0, 0.4473], ["Si", 0.6667, 0.1667, 0.4473], ["Si", 0.8333, 0.5, 0.4473], ["Si", 0.0, 0.8333, 0.4473], ["Si", 0.0, 0.3333, 0.4473], ["C", 1.0, 0.5, 0.4332], ["C", 0.1667, 0.8333, 0.4332], ["C", 0.0, 0.0, 0.4332], ["C", 0.1667, 0.3333, 0.4332], ["C", 0.3333, 0.6667, 0.4332], ["C", 0.3333, 0.1667, 0.4332], ["C", 0.5, 0.5, 0.4332], ["C", 0.6667, 0.8333, 0.4332], ["C", 0.5, 1.0, 0.4332], ["C", 0.6667, 0.3333, 0.4332], ["C", 0.8333, 0.6667, 0.4332], ["C", 0.8333, 0.1667, 0.4332], ["Si", 1.0, 0.5, 0.3906], ["Si", 0.1667, 0.8333, 0.3906], ["Si", 0.0, 0.0, 0.3906], ["Si", 0.1667, 0.3333, 0.3906], ["Si", 0.3333, 0.6667, 0.3906], ["Si", 0.3333, 0.1667, 0.3906], ["Si", 0.5, 0.5, 0.3906], ["Si", 0.6667, 0.8333, 0.3906], ["Si", 0.5, 1.0, 0.3906], ["Si", 0.6667, 0.3333, 0.3906], ["Si", 0.8333, 0.6667, 0.3906], ["Si", 0.8333, 0.1667, 0.3906], ["C", 0.1667, 0.6667, 0.3763], ["C", 0.3333, 0.0, 0.3763], ["C", 0.1667, 0.1667, 0.3763], ["C", 0.3333, 0.5, 0.3763], ["C", 0.5, 0.8333, 0.3763], ["C", 0.5, 0.3333, 0.3763], ["C", 0.6667, 0.6667, 0.3763], ["C", 0.8333, 0.0, 0.3763], ["C", 0.6667, 0.1667, 0.3763], ["C", 0.8333, 0.5, 0.3763], ["C", 0.0, 0.8333, 0.3763], ["C", 0.0, 0.3333, 0.3763], ["H", 0.1667, 0.6667, 0.3522], ["H", 0.3333, 0.0, 0.3522], ["H", 0.1667, 0.1667, 0.3522], ["H", 0.3333, 0.5, 0.3522], ["H", 0.5, 0.8333, 0.3522], ["H", 0.5, 0.3333, 0.3522], ["H", 0.6667, 0.6667, 0.3522], ["H", 0.8333, 0.0, 0.3522], ["H", 0.6667, 0.1667, 0.3522], ["H", 0.8333, 0.5, 0.3522], ["H", 0.0, 0.8333, 0.3522], ["H", 0.0, 0.3333, 0.3522], ["Si", 0.9964, 0.507, 0.001], ["Si", 0.1592, 0.83, 0.9985], ["Si", 0.0001, 1.0, 0.0004], ["Si", 0.1712, 0.3352, 0.9984], ["Si", 0.3332, 0.6682, 0.9996], ["Si", 0.3344, 0.1681, 0.999], ["Si", 0.5007, 0.5039, 0.0005], ["Si", 0.667, 0.8329, 0.0006], ["Si", 0.5053, 0.999, 0.9994], ["Si", 0.664, 0.3258, 0.9989], ["Si", 0.8265, 0.6619, 0.0022], ["Si", 0.8389, 0.1688, 0.0006], ["C", 0.1667, 0.6691, 0.0139], ["C", 0.3334, 0.998, 0.0113], ["C", 0.1684, 0.1679, 0.0137], ["C", 0.3329, 0.5013, 0.0139], ["C", 0.5002, 0.8334, 0.0143], ["C", 0.5006, 0.3339, 0.0132], ["C", 0.6655, 0.6677, 0.0155], ["C", 0.834, 0.0006, 0.0143], ["C", 0.6684, 0.1638, 0.0145], ["C", 0.8274, 0.4956, 0.0149], ["C", 0.9971, 0.831, 0.0143], ["C", 0.004, 0.3388, 0.0128], ["Si", 0.1668, 0.6674, 0.0565], ["Si", 0.3331, 0.9991, 0.0558], ["Si", 0.1674, 0.1675, 0.0563], ["Si", 0.3329, 0.4999, 0.0564], ["Si", 0.5001, 0.8335, 0.0567], ["Si", 0.5002, 0.3335, 0.0562], ["Si", 0.6663, 0.6668, 0.0573], ["Si", 0.833, 0.9999, 0.0567], ["Si", 0.6668, 0.1657, 0.0567], ["Si", 0.8316, 0.4985, 0.057], ["Si", 0.9997, 0.8328, 0.0567], ["Si", 0.0012, 0.3346, 0.0562], ["C", 0.1667, 0.5, 0.0708], ["C", 0.3333, 0.8333, 0.0708], ["C", 0.1667, 1.0, 0.0708], ["C", 0.3333, 0.3333, 0.0708], ["C", 0.5, 0.6667, 0.0708], ["C", 0.5, 0.1667, 0.0708], ["C", 0.6667, 0.5, 0.0708], ["C", 0.8333, 0.8333, 0.0708], ["C", 0.6667, 1.0, 0.0708], ["C", 0.8333, 0.3333, 0.0708], ["C", 0.0, 0.6667, 0.0708], ["C", 0.0, 0.1667, 0.0708], ["Si", 0.1667, 0.5, 0.1135], ["Si", 0.3333, 0.8333, 0.1135], ["Si", 0.1667, 1.0, 0.1135], ["Si", 0.3333, 0.3333, 0.1135], ["Si", 0.5, 0.6667, 0.1135], ["Si", 0.5, 0.1667, 0.1135], ["Si", 0.6667, 0.5, 0.1135], ["Si", 0.8333, 0.8333, 0.1135], ["Si", 0.6667, 1.0, 0.1135], ["Si", 0.8333, 0.3333, 0.1135], ["Si", 0.0, 0.6667, 0.1135], ["Si", 0.0, 0.1667, 0.1135], ["C", 0.1667, 0.6667, 0.1277], ["C", 0.3333, 0.0, 0.1277], ["C", 0.1667, 0.1667, 0.1277], ["C", 0.3333, 0.5, 0.1277], ["C", 0.5, 0.8333, 0.1277], ["C", 0.5, 0.3333, 0.1277], ["C", 0.6667, 0.6667, 0.1277], ["C", 0.8333, 0.0, 0.1277], ["C", 0.6667, 0.1667, 0.1277], ["C", 0.8333, 0.5, 0.1277], ["C", 0.0, 0.8333, 0.1277], ["C", 0.0, 0.3333, 0.1277], ["Si", 0.1667, 0.6667, 0.1702], ["Si", 0.3333, 0.0, 0.1702], ["Si", 0.1667, 0.1667, 0.1702], ["Si", 0.3333, 0.5, 0.1702], ["Si", 0.5, 0.8333, 0.1702], ["Si", 0.5, 0.3333, 0.1702], ["Si", 0.6667, 0.6667, 0.1702], ["Si", 0.8333, 0.0, 0.1702], ["Si", 0.6667, 0.1667, 0.1702], ["Si", 0.8333, 0.5, 0.1702], ["Si", 0.0, 0.8333, 0.1702], ["Si", 0.0, 0.3333, 0.1702], ["C", 1.0, 0.5, 0.1843], ["C", 0.1667, 0.8333, 0.1843], ["C", 0.0, 0.0, 0.1843], ["C", 0.1667, 0.3333, 0.1843], ["C", 0.3333, 0.6667, 0.1843], ["C", 0.3333, 0.1667, 0.1843], ["C", 0.5, 0.5, 0.1843], ["C", 0.6667, 0.8333, 0.1843], ["C", 0.5, 1.0, 0.1843], ["C", 0.6667, 0.3333, 0.1843], ["C", 0.8333, 0.6667, 0.1843], ["C", 0.8333, 0.1667, 0.1843], ["Si", 1.0, 0.5, 0.2269], ["Si", 0.1667, 0.8333, 0.2269], ["Si", 0.0, 0.0, 0.2269], ["Si", 0.1667, 0.3333, 0.2269], ["Si", 0.3333, 0.6667, 0.2269], ["Si", 0.3333, 0.1667, 0.2269], ["Si", 0.5, 0.5, 0.2269], ["Si", 0.6667, 0.8333, 0.2269], ["Si", 0.5, 1.0, 0.2269], ["Si", 0.6667, 0.3333, 0.2269], ["Si", 0.8333, 0.6667, 0.2269], ["Si", 0.8333, 0.1667, 0.2269], ["C", 0.1667, 0.6667, 0.2411], ["C", 0.3333, 0.0, 0.2411], ["C", 0.1667, 0.1667, 0.2411], ["C", 0.3333, 0.5, 0.2411], ["C", 0.5, 0.8333, 0.2411], ["C", 0.5, 0.3333, 0.2411], ["C", 0.6667, 0.6667, 0.2411], ["C", 0.8333, 0.0, 0.2411], ["C", 0.6667, 0.1667, 0.2411], ["C", 0.8333, 0.5, 0.2411], ["C", 0.0, 0.8333, 0.2411], ["C", 0.0, 0.3333, 0.2411], ["H", 0.1667, 0.6667, 0.2653], ["H", 0.3333, 0.0, 0.2653], ["H", 0.1667, 0.1667, 0.2653], ["H", 0.3333, 0.5, 0.2653], ["H", 0.5, 0.8333, 0.2653], ["H", 0.5, 0.3333, 0.2653], ["H", 0.6667, 0.6667, 0.2653], ["H", 0.8333, 0.0, 0.2653], ["H", 0.6667, 0.1667, 0.2653], ["H", 0.8333, 0.5, 0.2653], ["H", 0.0, 0.8333, 0.2653], ["H", 0.0, 0.3333, 0.2653], ["O", 0.8941, 0.716, 0.8186], ["O", 0.9995, 0.6265, 0.9057], ["O", 0.6845, 0.4701, 0.6981], ["Y", 0.2775, 0.0998, 0.8611], ["O", 0.8666, 0.4087, 0.8005], ["O", 0.3245, 0.3556, 0.8752], ["O", 0.6566, 0.2904, 0.9631], ["Al", 0.4779, 0.8277, 0.68], ["O", 0.1914, 0.9996, 0.7066], ["O", 0.4531, 0.1826, 0.8994], ["O", 0.7146, 0.0422, 0.911], ["O", 0.3542, 0.7625, 0.7605], ["Y", 0.9926, 0.8361, 0.7318], ["O", 0.8543, 0.7689, 0.9187], ["O", 0.1346, 0.8211, 0.9606], ["O", 0.9994, 0.9951, 0.6543], ["O", 0.8303, 0.6598, 0.6535], ["O", 0.6739, 0.4491, 0.7781], ["O", 0.4979, 0.4678, 0.6559], ["Y", 0.8837, 0.7263, 0.8714], ["O", 0.0009, 0.0016, 0.9646], ["Y", 0.6585, 0.3624, 0.8876], ["Al", 0.6664, 0.6527, 0.9387], ["O", 0.3151, 0.835, 0.6981], ["O", 0.8777, 0.1471, 0.803], ["Y", 0.2165, 0.6954, 0.8768], ["Al", 0.8518, 0.5738, 0.7934], ["O", 0.0782, 0.3699, 0.8411], ["O", 0.8175, 0.8978, 0.8622], ["Al", 0.9071, 0.2963, 0.8257], ["Al", 0.5366, 0.3171, 0.6779], ["O", 0.8261, 0.2985, 0.7412], ["Y", 0.8612, 0.9342, 0.8132], ["O", 0.6086, 0.4826, 0.918], ["Al", 0.2965, 0.5044, 0.6834], ["O", 0.8056, 0.3079, 0.9151], ["Y", 0.9685, 0.2092, 0.7577], ["O", 0.4433, 0.663, 0.856], ["Al", 0.9639, 0.6783, 0.9415], ["O", 0.2109, 0.671, 0.8262], ["O", 0.5886, 0.9464, 0.7131], ["Y", 0.3934, 0.6582, 0.8062], ["Al", 0.3156, 0.4089, 0.7468], ["O", 0.5258, 0.9968, 0.9603], ["Y", 0.599, 0.8553, 0.8786], ["O", 0.0052, 0.2236, 0.8961], ["Y", 0.7516, 0.161, 0.6969], ["O", 0.4347, 0.4842, 0.8178], ["O", 0.3518, 0.165, 0.6555], ["Y", 0.1508, 0.8236, 0.8139], ["O", 0.6388, 0.8231, 0.7943], ["O", 0.9953, 0.5292, 0.6542], ["O", 0.8374, 0.1723, 0.6542], ["Al", 0.4868, 0.3994, 0.7913], ["O", 0.1668, 0.5412, 0.6999], ["O", 0.382, 0.982, 0.835], ["O", 0.4917, 0.155, 0.7004], ["Y", 0.5846, 0.7741, 0.7465], ["Al", 0.3221, 0.9983, 0.6779], ["Al", 0.4774, 0.5114, 0.8558], ["O", 0.8106, 0.6471, 0.9653], ["O", 0.9888, 0.5343, 0.9643], ["Al", 0.4906, 0.8021, 0.9411], ["O", 0.9992, 0.6556, 0.7027], ["O", 0.1813, 0.3425, 0.961], ["O", 0.8486, 0.1801, 0.9633], ["O", 0.0232, 0.0199, 0.7653], ["Al", 0.8297, 0.1964, 0.8891], ["O", 0.5074, 0.5205, 0.964], ["Y", 0.0438, 0.4093, 0.9352], ["O", 0.481, 0.9789, 0.655], ["Al", 0.4504, 0.0977, 0.8047], ["O", 0.3184, 0.2727, 0.7693], ["O", 0.1887, 0.3559, 0.6555], ["O", 0.6549, 0.8198, 0.9637], ["Y", 0.3799, 0.3449, 0.9296], ["Al", 0.1569, 0.3603, 0.8739], ["Y", 0.3128, 0.9952, 0.9304], ["O", 0.1651, 0.0564, 0.9061], ["O", 0.3406, 0.1696, 0.9619], ["Al", 0.1937, 0.1016, 0.7841], ["O", 0.5622, 0.7169, 0.9156], ["Al", 0.1536, 0.679, 0.6779], ["O", 0.1649, 0.4215, 0.7602], ["Y", 0.9486, 0.0074, 0.9208], ["O", 0.1803, 0.8375, 0.6537], ["O", 0.6541, 0.5346, 0.8599], ["Y", 0.6635, 0.6661, 0.6837], ["Y", 0.1193, 0.1562, 0.6868], ["O", 0.7733, 0.7787, 0.7244], ["O", 0.0005, 0.6829, 0.768], ["O", 0.4589, 0.2542, 0.8175], ["Y", 0.4163, 0.9855, 0.7387], ["O", 0.6827, 0.3368, 0.6535], ["O", 0.3215, 0.6673, 0.6543], ["Y", 0.1329, 0.5964, 0.744], ["O", 0.9381, 0.1381, 0.7123], ["O", 0.1932, 0.5019, 0.8988], ["Al", 0.7261, 0.3108, 0.7713], ["O", 0.5777, 0.1356, 0.7758], ["O", 0.1247, 0.842, 0.8629], ["Al", 0.6971, 0.1656, 0.9437], ["O", 0.3989, 0.8467, 0.9087], ["O", 0.2884, 0.0031, 0.7784], ["O", 0.4743, 0.5472, 0.7621], ["O", 0.3392, 0.6833, 0.963], ["O", 0.7777, 0.238, 0.8555], ["O", 0.1275, 0.0471, 0.8209], ["Al", 0.8517, 0.5354, 0.6772], ["O", 0.4633, 0.6631, 0.6992], ["O", 0.2981, 0.3688, 0.7084], ["O", 0.6319, 0.8267, 0.6552]]}, "definitions": "The barrier for holes is the channel's valence edge less the insulator's, and that for electrons is the insulator's conduction edge less the channel's. By our own rule, the glass's valence edge passes over one filled level for every 20 anions, which in oxides usually puts it 0.2 to 0.7 eV under the highest, and with nitrogen can put it further. Its conduction edge passes over up to as many empty levels that are spread over fewer than ten atoms.", "run_times": ["r²SCAN and HSE06 on the channel's crystal (8 atoms): 8 s on 16 vCPUs (Intel Xeon).", "melt, quench and vibrations of the glass with PET-MAD, 6 runs (110 atoms): 1,494 to 2,301 s each on 4 vCPUs (AMD EPYC).", "r²SCAN relaxation of the glass in the DFT code, 6 runs (110 atoms): 90 to 662 s each on 16 vCPUs (AMD EPYC, Intel Xeon).", "levels of the glass in the DFT code, once with HSE06 and twice with dielectric-dependent PBE0, 6 runs (110 atoms): 173 to 328 s each on 16 vCPUs (AMD EPYC, Intel Xeon).", "melt and quench of the insulator on the channel with PET-MAD, 10 runs (280 atoms): 1,130 to 1,272 s each on 16 vCPUs (AMD EPYC).", "r²SCAN relaxation of the stack in the DFT code, 10 runs (376 atoms): 143 to 517 s each on 16 vCPUs (AMD EPYC, Intel Xeon)."]}